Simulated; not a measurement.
{"formula": "Y5Ge2Bi2", "space_group": "Cmce", "property": "relaxed structure and formation energy", "method": {"name": "r²SCAN+rVV10", "program": "our DFT code"}, "notes": ["A learned potential took the relaxation's first steps, and DFT finished it. No distortion of lower symmetry was looked for, except any that an order of spins or orbitals brings, so the crystal may be unstable against one.", "The values with spin–orbit coupling rest on a further run, with no atom moved. All the others leave it out. In our tests on six compounds, our DFT code and VASP differed by 0.01 eV per atom on average in the coupling's effect on the formation energy.", "The hull is built from a list of measured and predicted phases of these elements, in the same method. Most of those were relaxed by a learned potential and then loosely by DFT, which in a few left the potential's cell as it was.", "In our tests the cohesive energies of 22 transition metals missed by 0.4 eV per atom on average, and a compound carries its elements' errors in proportion.", "Without spin–orbit coupling, which lowers free atoms of Tl, Pb, Bi and Po, the cohesive energy is too high.", "The states at the Fermi level are averaged over about 0.1 eV.", "A label such as Y1 counts that element's sites, in the structure's order.", "Our list of phases has no other structure of this formula, so none was compared."], "values": {"formation_energy_eV_per_atom": -1.051, "energy_above_hull_meV_per_atom": 5, "cohesive_energy_eV_per_atom": 4.93, "band_gap_eV": 0.0, "states_at_fermi_level_per_eV_per_atom": 0.67, "unenhanced_sommerfeld_coefficient_mJ_per_K2_per_mol_of_atoms": 1.59, "density_g_per_cm3": 6.88, "volume_Å3_per_atom": 27.04, "magnetic_order": "none", "formation_energy_with_spin_orbit_eV_per_atom": -1.038, "band_gap_with_spin_orbit_eV": 0.0, "states_at_fermi_level_with_spin_orbit_per_eV_per_atom": 0.67, "dimensions_of_bonding": 3, "is_polar": false, "nearest_neighbours_Å": {"Y–Ge": 2.91, "Y–Bi": 3.13}, "neighbours": {"Y1": "4 Ge (2 at 3.06 and 2 at 3.08 Å), 2 Bi at 3.13 Å and 8 Y (4 at 3.54 and 4 at 3.55 Å)", "Y2": "3 Ge (1 at 2.91, 1 at 3.07 and 1 at 3.08 Å), 3 Bi (1 at 3.17 and 2 at 3.25 Å) and 3 Y (1 at 3.54, 1 at 3.55 and 1 at 3.62 Å)", "Ge": "8 Y at 2.91 to 3.08 Å", "Bi": "7 Y (1 at 3.13, 2 at 3.17 and 4 at 3.25 Å)"}, "shortest_distances_of_other_pairs_Å": {"Ge–Ge": 3.23}, "lowest_mixture_of_other_formulas": [{"formula": "YBi", "space_group": "Fm-3m", "share_of_atoms": 0.444, "formation_energy_eV_per_atom": -1.141, "structure_is_from": "the Materials Project"}, {"formula": "Y5Ge3", "space_group": "P6_3/mcm", "share_of_atoms": 0.296, "formation_energy_eV_per_atom": -0.948, "structure_is_from": "the Materials Project"}, {"formula": "Y4Ge3", "space_group": "I-43d", "share_of_atoms": 0.259, "formation_energy_eV_per_atom": -1.031, "structure_is_by_analogy": true}], "energy_above_that_mixture_meV_per_atom": 5}, "structure": {"cell": {"a": 15.25, "b": 7.982, "c": 7.998}, "sites": [["Y", "4a", 0, 0, 0], ["Y", "16g", 0.1238, 0.1604, 0.3396], ["Ge", "8f", 0, 0.1439, 0.6424], ["Bi", "8d", 0.2054, 0, 0]], "relaxed_in": "r²SCAN+rVV10", "before_relaxation": {"source": "a calculated one from the Alexandria database", "space_group": "Cmce", "cell": {"a": 15.408, "b": 8.019, "c": 8.033}, "sites": [["Y", "4a", 0, 0, 0], ["Y", "16g", 0.1235, 0.1615, 0.3386], ["Ge", "8f", 0, 0.1424, 0.641], ["Bi", "8d", 0.2061, 0, 0]]}}, "notes_on_the_results": {"notes": ["The formation energy is relative to hcp Y (ferromagnetic in r²SCAN+rVV10, unlike the real metal; the moments lower that metal by about 40 meV per Y atom), diamond Ge and rhombohedral Bi.", "The relaxed crystal is itself among the listed phases, one from Alexandria.", "No lower state came from starting with parallel or opposed spins."], "on_the_method": {"known_error": "On compounds with a large volume per atom in our tests, it missed measured formation enthalpies by 0.06 eV per atom and volumes by 1.7% on average. Its competing phases and elements may have used any of our builds. Put on one zero, their energies agreed within 0.13 meV per atom in nine of ten, but about one magnetic run in fifty ended in another state."}}, "run_times": {"relaxation_and_ground_state": ["The learned potential PET-MAD, first guess at the structure, which DFT may not use (18 atoms): 14 s on 4 vCPUs (AMD EPYC).", "Our DFT code, r²SCAN+rVV10 single point (18 atoms, 16 k-points, spin-polarised): 28 s on 4 vCPUs (AMD EPYC).", "Our DFT code, r²SCAN+rVV10 single point, 10 runs (18 atoms): from 9 s (90 k-points, light settings) to 29 s (90 k-points, spin-polarised, light settings) on 16 vCPUs (AMD EPYC), summing to 3.6 min.", "Our DFT code, r²SCAN+rVV10 relaxation (18 atoms, 90 k-points, 5 steps): 20 s on 16 vCPUs (AMD EPYC).", "Our DFT code, r²SCAN+rVV10 single point with band energies (18 atoms, 90 k-points, bands at 122 k-points): 28 s on 16 vCPUs (AMD EPYC).", "Our DFT code, r²SCAN+rVV10 single point with density of states (18 atoms, 36 k-points, 288-point k-mesh for the density of states): 14 s on 16 vCPUs (AMD EPYC).", "Our DFT code, r²SCAN+rVV10+SOC single point with density of states (18 atoms, 36 k-points, 288-point k-mesh for the density of states): 52 s on 16 vCPUs (AMD EPYC).", "Together these used 91 vCPU-minutes."]}}